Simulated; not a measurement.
{"material": "amorphous Cu₅₈Mo₄₂", "nominal_atomic_percent": {"Cu": 58.0, "Mo": 42.0}, "how_its_cells_were_made": "The learned potential PET-MAD-S 1.6 cooled 6 melts of about 100 atoms (starting temperature 1700 to 2000 K) at 14 to 16 K/ps, with its pressure corrected to DFT's, to 45% of their starting temperature, and then to 300 K in a few ps. VASP, in r²SCAN at one k-point, without spin, then relaxed each glass's atoms and volume at 0 K. So fast a quench leaves more disorder than a real glass has, and the composition may really crystallise or unmix.", "caution": "Some of these results are doubtful; see the notes after them.", "cell": "Number 1 of 6. One cell's values scatter about the glass's.", "atoms_in_the_cell": {"Cu": 58, "Mo": 42}, "structure": {"method": "A learned potential's quench, relaxed in r²SCAN by VASP.", "cubic_cell_side_angstrom": 11.093, "positions_angstrom": {"Cu": [[4.37, 1.19, 1.11], [1.55, 5.43, 4.71], [0.4, 4.64, 9.47], [4.61, 5.34, 4.34], [2.84, 4.41, 8.59], [6.61, 0.87, 0.84], [5.22, 7.0, 6.19], [5.76, 3.19, 0.56], [5.08, 5.45, 0.04], [2.83, 10.52, 0.86], [3.95, 2.99, 4.34], [3.94, 4.08, 1.96], [1.86, 3.72, 3.12], [5.25, 4.65, 6.89], [5.81, 2.07, 7.17], [5.54, 1.43, 9.76], [2.96, 0.82, 10.1], [5.79, 2.28, 2.83], [10.18, 2.72, 10.37], [8.65, 5.56, 2.42], [6.26, 3.54, 4.96], [3.72, 0.59, 3.53], [6.01, 8.24, 3.73], [1.81, 1.77, 4.45], [2.4, 3.41, 6.28], [10.57, 9.62, 4.98], [7.62, 2.98, 10.19], [1.37, 2.41, 9.17], [7.04, 7.05, 1.76], [0.71, 4.99, 7.14], [5.81, 10.65, 3.07], [3.09, 5.83, 6.62], [6.35, 4.67, 2.58], [3.45, 3.08, 10.72], [5.83, 7.84, 10.83], [9.57, 0.04, 6.68], [3.66, 2.24, 8.22], [2.36, 11.09, 7.96], [10.17, 5.97, 4.38], [7.39, 5.14, 0.21], [9.81, 4.85, 0.41], [9.0, 4.82, 9.26], [9.64, 7.54, 1.44], [3.61, 1.15, 6.03], [0.88, 1.26, 6.64], [1.08, 3.77, 0.63], [7.37, 3.69, 7.84], [8.22, 3.09, 1.38], [7.09, 8.45, 5.98], [6.89, 10.84, 6.91], [10.98, 4.88, 2.51], [4.76, 11.04, 7.9], [2.71, 5.36, 10.81], [4.22, 9.8, 9.84], [5.37, 3.9, 9.22], [5.87, 1.06, 4.96], [5.16, 9.77, 0.96], [2.26, 1.87, 1.72]], "Mo": [[0.45, 6.7, 11.02], [8.7, 3.56, 3.91], [0.72, 7.89, 3.61], [7.99, 10.41, 4.64], [4.52, 6.8, 2.09], [1.23, 10.84, 2.99], [10.07, 2.75, 7.65], [10.62, 2.16, 2.28], [0.95, 8.81, 1.27], [10.74, 0.45, 8.96], [3.41, 9.07, 2.84], [7.41, 6.51, 7.8], [0.33, 9.41, 7.6], [9.14, 4.96, 6.51], [7.67, 9.51, 1.57], [1.92, 6.94, 8.79], [2.09, 10.11, 5.36], [5.92, 8.52, 8.26], [3.3, 8.58, 7.4], [8.2, 7.31, 10.16], [8.66, 8.08, 3.75], [8.58, 9.32, 8.24], [7.1, 10.18, 10.01], [3.25, 7.55, 4.64], [9.48, 7.58, 6.27], [4.66, 9.69, 5.49], [8.22, 1.14, 8.7], [10.38, 1.06, 4.5], [4.57, 6.47, 8.81], [10.31, 7.03, 8.66], [8.1, 1.0, 2.92], [1.55, 9.36, 9.84], [0.95, 7.45, 6.21], [10.93, 3.44, 5.09], [8.23, 2.08, 5.87], [9.04, 0.59, 0.15], [3.26, 7.86, 0.16], [7.39, 5.96, 4.87], [2.14, 6.24, 2.19], [0.5, 0.51, 0.34], [9.94, 10.15, 2.32], [9.93, 9.27, 10.54]]}}, "density": {"method": "The volume that VASP's r²SCAN gave after the learned potential's quench.", "known_error": "Against 31 measured amorphous metals it was 3% high on average, and its root-mean-square error in a change was 9%.", "g_per_cm3": 9.39}, "resistivity": {"method": "Calculated by the Kubo–Greenwood formula, in r²SCAN without spin, by our plane-wave PAW DFT code, at 500 eV on a shifted 3×3×3 mesh. The formula's delta function is broadened to a half-width of 0.1 eV at 1/e of its height. The conductivity is averaged over the axes. The structure is VASP's relaxed one, with no thermal motion, so the temperature enters only by the Fermi function. Spin–orbit coupling, localisation beyond the cell, and a real sample's impurities, voids and surfaces are left out.", "known_error": "It narrowly missed our bar on 93 measured amorphous metals with under 40% of Mn, Fe and Co. It was about 10% low on average, and the root-mean-square error of the logarithm was 26% (32% among films), against 53% for one constant. By a split made afterwards, the 71 that are based on transition metals give 21% against 28%, with 83% of clearly different pairs in the right order, where our bar is 85%. All ten that measure over 300 µΩ cm came out at 0.4 to 0.7 of that. Only one of the 93 held nitrogen, and none was a boride or phosphide of an early transition metal.", "at_300_k_microohm_cm": 127.0, "at_other_broadenings_microohm_cm": {"0.05 eV": 123.0, "0.2 eV": 128.0, "0.4 eV": 122.0}, "notes_on_the_results": {"cautions": ["Among the checked alloys that were calculated at 100 to 200 µΩ cm, one constant did as well as this method (22%), so a small difference from another such alloy may not be real."]}}, "density_of_states": {"method": "Our sums over the same levels, in r²SCAN without spin, by our plane-wave PAW DFT code, each broadened by exp(−x²/s²) with s = 0.15 eV, and counting both spins.", "known_error": "It wasn't checked against measurements. A measured Sommerfeld coefficient is larger than the bare one, by the electrons' coupling to vibrations and spins.", "at_the_fermi_level_per_ev_and_atom": 0.57}, "notes_on_the_results": {"caution": ["Some or all of this alloy's cells have partly unmixed, into domains about as wide as a cell. So the values can depend on the cell's size, and needn't be a uniform glass's."]}, "run_times": ["r²SCAN ground state and Kubo–Greenwood sums in our DFT code (100 atoms): 293 s on 16 vCPUs (AMD EPYC)."]}